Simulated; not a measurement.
{"formula": "Mg3(PO4)2", "space_group": "P2_1/c", "property": "electronic permittivity and Born charges", "method": {"name": "HSE06 perturbation theory, with the ions held, on the structure from r²SCAN", "program": "dft", "known_error": "In our tests of HSE06 on 19 crystals without moments, the electronic permittivity was typically 2% from the measured one, and at worst 35% too low."}, "notes": ["The indices and the reflectance, at normal incidence, hold well below the gap and above the vibrations, and the polarisability is by Clausius and Mossotti's relation. A single permittivity is a mean over directions, and the single index and the reflectance follow from the mean electronic permittivity. The principal indices are listed lowest first, and the birefringence is their spread.", "Tensors have x along a and y in the plane of a and b, and a Born tensor is that of the atom at its site's listed position, with a row for each direction of the field. An element's sites are numbered in the structure's order.", "The structure's stability wasn't tested in HSE06.", "The remaining notes are on the crystal's structure and ground state.", "The gap in r²SCAN is typically 20 to 30% too narrow, by our tests."], "values": {"electronic_permittivity": 2.35, "refractive_index": 1.53, "principal_refractive_indices": [1.525, 1.527, 1.542], "birefringence": 0.016, "reflectance_below_the_gap": 0.044, "electronic_polarisability_Å3_per_formula_unit": 11.7, "electronic_permittivity_tensor": [[2.37, 0, -0.01], [0, 2.33, 0], [-0.01, 0, 2.33]], "born_charges_e": [{"site": "Mg1", "mean": 2.24, "tensor": [[2.21, 0.06, 0.12], [-0.05, 2.34, -0.23], [-0.13, 0.21, 2.16]]}, {"site": "Mg2", "mean": 2.01, "tensor": [[2.05, -0.04, -0.11], [-0.21, 2.05, -0.03], [-0.05, 0.03, 1.94]]}, {"site": "P", "mean": 3.32, "tensor": [[3.52, -0.06, -0.04], [-0.06, 3.14, 0.06], [0.02, -0.03, 3.29]]}, {"site": "O1", "mean": -1.57, "tensor": [[-1.38, -0.29, 0.04], [-0.35, -1.91, -0.4], [0.05, -0.39, -1.42]]}, {"site": "O2", "mean": -1.64, "tensor": [[-1.09, -0.08, 0.01], [-0.14, -1.8, -0.52], [-0.03, -0.49, -2.02]]}, {"site": "O3", "mean": -1.6, "tensor": [[-1.85, -0.15, 0.53], [-0.17, -1.35, 0.21], [0.57, 0.25, -1.59]]}, {"site": "O4", "mean": -1.64, "tensor": [[-2.35, 0.06, -0.49], [0.08, -1.29, -0.02], [-0.5, -0.09, -1.27]]}]}, "measured": ["Measured: refractive index 1.54 (farringtonite, at 589 nm, least principal value, natural mineral).", "Measured: refractive index 1.544 (farringtonite, at 589 nm, middle principal value, natural mineral)."], "structure": {"cell": {"a": 5.085, "b": 8.208, "c": 8.847, "beta": 120.93}, "sites": [["Mg", "2a", 0, 0, 0], ["Mg", "4e", 0.0119, 0.1435, 0.6077], ["P", "4e", 0.3364, 0.6952, 0.3011], ["O", "4e", 0.1825, 0.6354, 0.7395], ["O", "4e", 0.1922, 0.5753, 0.145], ["O", "4e", 0.26, 0.6449, 0.4417], ["O", "4e", 0.3172, 0.1988, 0.1233]], "relaxed_in": "r²SCAN", "starting_structure": "a measured one from the Crystallography Open Database"}, "ground_state": {"method": "r²SCAN", "program": "dft", "energy_above_hull_meV_per_atom": 0, "magnetic_order": "none"}, "run_times": {"this_property": ["HSE06 single point (26 atoms, 8 k-points): 13 s on 16 vCPUs (AMD EPYC).", "HSE06 DFPT permittivity and Born charges with their ground state (26 atoms, 8 k-points): 4.5 min on 16 vCPUs (AMD EPYC).", "Together these used 75 vCPU-minutes."]}}